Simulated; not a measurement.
{"formula": "C20H14N2O", "space_group": "P-1", "property": "relaxed structure and formation energy", "method": {"name": "r²SCAN+rVV10", "program": "dft", "known_error": "On molecular and organic crystals with hydrogen in our tests, none with a Hubbard U, it put 14 formation energies 0.1 eV per atom below their measured enthalpies, and made volumes 5% too small, on average. Its competing phases and elements may have used any of our builds. Put on one zero, their energies agreed within 0.13 meV per atom in nine of ten, but about one magnetic run in fifty ended in another state."}, "notes": ["The hull is built from a list of measured and predicted phases of these elements, in the same method. Most of those were relaxed by a learned potential and then loosely by DFT, which in a few left the potential's cell as it was.", "The formation energy leaves out zero-point energy, which matters with so much hydrogen.", "The cohesive energy is relative to free atoms, and not to free molecules.", "An organic compound can lie far above the hull and still keep, since its bonds change only over high barriers.", "The groups are judged by their atoms' distances, and leave out bonds to metals.", "A label such as C1 counts that element's sites, in the structure's order.", "The formation energy is relative to graphite, H₂ molecules, O₂ molecules and N₂ molecules.", "Our list of phases has no other structure of this formula, so none was compared.", "In a crystal of molecules, the gap in r²SCAN+rVV10 was typically 35 to 45% narrower than by G₀W₀ in our tests."], "values": {"formation_energy_eV_per_atom": 0.005, "energy_above_hull_meV_per_atom": 224, "cohesive_energy_eV_per_atom": 5.38, "band_gap_eV": 2.45, "gap_is_direct": false, "least_direct_gap_eV": 2.47, "density_g_per_cm3": 1.37, "volume_Å3_per_atom": 9.78, "magnetic_order": "none", "covalent_groups_of_non_metals_per_formula_unit": {"C20H14N2O": 1}, "dimensions_of_bonding": 0, "is_polar": false, "nearest_neighbours_Å": {"C–H": 1.08, "C–O": 1.23, "N–N": 1.34, "C–N": 1.35, "C–C": 1.37}, "neighbours": {"C1, C2, C3, C4, C5, C6, C7, C10, C12, C16, C17, C18, C19 and C20": "1 H at 1.08 to 1.09 Å and 2 C at 1.37 to 1.42 Å (C–C–C 118 to 122°)", "C8 and C13": "3 C at 1.40 to 1.47 Å", "C9, C11 and C15": "2 C at 1.39 to 1.48 Å and 1 N at 1.35 to 1.42 Å", "C14": "1 O at 1.23 Å and 2 C at 1.47 and 1.48 Å", "H1, H2, H3, H4, H5, H6, H7, H8, H9, H10, H11, H12, H13 and H14": "1 C at 1.08 to 1.09 Å", "O": "1 C at 1.23 Å", "N1": "1 N at 1.34 Å and 2 C at 1.37 and 1.42 Å", "N2": "1 N at 1.34 Å and 1 C at 1.35 Å (N–N–C 105°)"}, "lowest_mixture_of_other_formulas": [{"formula": "C", "share_of_atoms": 0.5}, {"formula": "CH4", "space_group": "I-43m", "share_of_atoms": 0.203, "formation_energy_eV_per_atom": -0.258, "structure_is_from": "the Materials Project"}, {"formula": "NH3·H2O", "space_group": "Pbca", "share_of_atoms": 0.189, "formation_energy_eV_per_atom": -0.675}, {"formula": "NH3", "space_group": "P2_13", "share_of_atoms": 0.108, "formation_energy_eV_per_atom": -0.365, "structure_is_from": "the Materials Project"}], "energy_above_that_mixture_meV_per_atom": 224}, "structure": {"cell": {"a": 8.347, "b": 9.529, "c": 10.399, "alpha": 112.67, "beta": 102.96, "gamma": 97.04}, "sites": [["C", "2i", -0.003, 0.2416, 0.0134], ["C", "2i", 0.0565, 0.2109, 0.1338], ["C", "2i", 0.079, 0.21, 0.9069], ["C", "2i", 0.1164, 0.6777, 0.4032], ["C", "2i", 0.1376, 0.8356, 0.4906], ["C", "2i", 0.2008, 0.6302, 0.2981], ["C", "2i", 0.198, 0.1479, 0.1477], ["C", "2i", 0.2207, 0.1459, 0.9198], ["C", "2i", 0.2451, 0.945, 0.472], ["C", "2i", 0.279, 0.1141, 0.0404], ["C", "2i", 0.2787, 0.18, 0.7042], ["C", "2i", 0.3044, 0.7415, 0.2786], ["C", "2i", 0.2986, 0.34, 0.7365], ["C", "2i", 0.305, 0.104, 0.8045], ["C", "2i", 0.304, 0.3479, 0.6031], ["C", "2i", 0.3207, 0.4789, 0.8618], ["C", "2i", 0.327, 0.8995, 0.3649], ["C", "2i", 0.3275, 0.4911, 0.5922], ["C", "2i", 0.3448, 0.618, 0.8492], ["C", "2i", 0.3474, 0.6246, 0.7156], ["H", "2i", -0.0077, 0.2366, 0.2174], ["H", "2i", 0.0323, 0.5915, 0.4165], ["H", "2i", 0.0319, 0.2327, 0.8127], ["H", "2i", 0.0698, 0.873, 0.5709], ["H", "2i", 0.1129, 0.7095, 0.9973], ["H", "2i", 0.1846, 0.507, 0.2308], ["H", "2i", 0.2442, 0.1265, 0.2428], ["H", "2i", 0.3189, 0.4759, 0.9646], ["H", "2i", 0.3314, 0.4945, 0.4899], ["H", "2i", 0.3698, 0.7055, 0.1965], ["H", "2i", 0.3636, 0.7272, 0.9439], ["H", "2i", 0.367, 0.7377, 0.7126], ["H", "2i", 0.3884, 0.0639, 0.0497], ["H", "2i", 0.409, 0.9864, 0.3511], ["O", "2i", 0.3977, 0.0116, 0.7923], ["N", "2i", 0.272, 0.1076, 0.5604], ["N", "2i", 0.2839, 0.2048, 0.4966]], "relaxed_in": "r²SCAN+rVV10", "before_relaxation": {"source": "a measured one from the Crystallography Open Database", "space_group": "P-1", "cell": {"a": 8.651, "b": 9.635, "c": 10.455, "alpha": 112.63, "beta": 100.87, "gamma": 95.81}, "sites": [["C", "2i", 0.0028, 0.2367, 0.0173], ["C", "2i", 0.0604, 0.2114, 0.1358], ["C", "2i", 0.0826, 0.2037, 0.9105], ["C", "2i", 0.1103, 0.6874, 0.4092], ["C", "2i", 0.1335, 0.8421, 0.4951], ["C", "2i", 0.1927, 0.6345, 0.305], ["C", "2i", 0.1966, 0.1524, 0.1486], ["C", "2i", 0.2203, 0.143, 0.9211], ["C", "2i", 0.2427, 0.9426, 0.4753], ["C", "2i", 0.2778, 0.117, 0.0419], ["C", "2i", 0.2809, 0.1769, 0.7057], ["C", "2i", 0.2972, 0.7359, 0.2853], ["C", "2i", 0.3013, 0.3329, 0.7361], ["C", "2i", 0.3032, 0.0988, 0.8039], ["C", "2i", 0.3036, 0.3404, 0.6036], ["C", "2i", 0.3238, 0.4697, 0.86], ["C", "2i", 0.324, 0.8917, 0.3694], ["C", "2i", 0.3263, 0.4822, 0.5928], ["C", "2i", 0.3465, 0.6044, 0.8462], ["C", "2i", 0.3473, 0.6111, 0.7136], ["H", "2i", 0.0065, 0.2345, 0.2082], ["H", "2i", 0.0383, 0.6183, 0.422], ["H", "2i", 0.0438, 0.2222, 0.8305], ["H", "2i", 0.0768, 0.878, 0.5647], ["H", "2i", 0.0904, 0.7237, 0.991], ["H", "2i", 0.1773, 0.5301, 0.2482], ["H", "2i", 0.235, 0.136, 0.2299], ["H", "2i", 0.3232, 0.4677, 0.9482], ["H", "2i", 0.3268, 0.4869, 0.5057], ["H", "2i", 0.3515, 0.6997, 0.2139], ["H", "2i", 0.362, 0.6955, 0.927], ["H", "2i", 0.3625, 0.706, 0.7093], ["H", "2i", 0.37, 0.076, 0.0507], ["H", "2i", 0.3949, 0.9602, 0.355], ["O", "2i", 0.3921, 0.0062, 0.7899], ["N", "2i", 0.2711, 0.1034, 0.5626], ["N", "2i", 0.2818, 0.2, 0.4973]]}}, "measured": ["Measured at an unlisted temperature: a = 8.651 Å, b = 9.635 Å, c = 10.455 Å, α = 112.63°, β = 100.87° and γ = 95.81° (Wang and Liu, Organic & biomolecular chemistry, 2012; COD 7152739). The relaxed volume is 6.7% smaller. In the measured cell, the relaxed fractional coordinates put every atom but H within 0.13 Å of its measured place, and every H within 0.30 Å. A measured place of H is often rough, above all where it was found with X-rays, which hardly see H and put it too near the atom that it is bonded to."], "notes_on_the_results": {"notes": ["DFT reaches this structure both by itself and after a learned potential has taken the relaxation's first steps. No distortion of lower symmetry was looked for, except any that an order of spins or orbitals brings, so the crystal may be unstable against one.", "Its volume ends 7% smaller than in the measured structure from which it began. The calculation leaves out thermal and zero-point expansion.", "The strongest bonds, judged by their lengths, form separate C₂₀H₁₄ON₂ groups, and the shortest contact between those is H–H at 2.29 Å. Between atoms other than H it is C–N at 3.28 Å.", "No moments survive from a start with parallel spins.", "The band gap is indirect, from a point near k = (0.2, 0.22, 0) to the zone-boundary point k = (0.5, −0.5, 0). The least direct gap lies at the zone-boundary point k = (0, 0.5, 0). Here k is in the reciprocal axes of the conventional cell."]}, "run_times": {"relaxation_and_ground_state": ["The learned potential PET-MAD, first guess at the structure, which DFT may not use (74 atoms): 39 s on 4 vCPUs (Intel Xeon).", "r²SCAN+rVV10 single point, 2 runs (74 atoms, spin-polarised): 26 s (12 k-points) and 26 s (18 k-points) on 16 vCPUs (Intel Xeon).", "r²SCAN+rVV10 relaxation, 4 runs (74 atoms): from 24 s (18 k-points, 2 steps) to 76 s (12 k-points, 13 steps) on 16 vCPUs (Intel Xeon), summing to 3.4 min.", "r²SCAN+rVV10 single point with band energies, 2 runs (74 atoms, 18 k-points): 31 s (bands at 44 k-points) and 72 s (bands at 69 k-points) on 16 vCPUs (Intel Xeon).", "Together these used 98 vCPU-minutes."]}}